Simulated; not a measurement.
{"formula": "HfTiCu", "space_group": "P4/mmm", "property": "Bader charges", "method": {"name": "r²SCAN, with Bader's analysis of the density", "program": "our DFT code", "known_error": "In our tests on over 100 crystals, our DFT code's and VASP's mean charges of an element differed by 0.01 e in the median, and by about 0.3 e at most, in perchlorates, where our DFT code's match a calculation with all the electrons."}, "notes": ["Sites are numbered by element in the order of the structure's list, and are given only where an element's atoms differ by 0.05 e or more.", "A Bader charge is not an oxidation state: in a salt it's usually smaller, and in an alloy it also counts how the atoms share the space.", "Our own script averages the atoms' charges, and gives any maximum of the density on a bond between two like atoms of a non-metal or metalloid to those atoms.", "Electrons between the atoms, as in an electride, count as an atom's unless the density has a maximum there.", "The values leave out spin–orbit coupling."], "caution": "The crystal's structure or ground state is in some doubt; see the notes after the results.", "structure": {"cell": {"a": 3.065, "c": 10.769}, "sites": [["Hf", "2g", 0, 0, 0.3327], ["Ti", "2h", 0.5, 0.5, 0.1493], ["Cu", "1a", 0, 0, 0], ["Cu", "1d", 0.5, 0.5, 0.5]], "relaxed_in": "r²SCAN", "starting_structure": "a calculated one from the Open Quantum Materials Database"}, "values": {"mean_charges_e": {"Hf": 0.29, "Ti": 0.91, "Cu": -1.2}, "charges_of_unlike_sites_e": {"Cu1": -1.25, "Cu2": -1.16}, "mean_basin_volumes_Å3": {"Hf": 19.4, "Ti": 12.7, "Cu": 18.5}}, "ground_state": {"method": "r²SCAN", "program": "our DFT code", "energy_above_hull_meV_per_atom": 24, "magnetic_order": "none"}, "notes_on_the_results": {"notes": ["The remaining notes are on the crystal's structure and ground state.", "Another structure of this formula, one from OQMD in space group P4/nmm, lies 13 meV per atom below the crystal."]}, "run_times": {"this_property": ["Our DFT code, r²SCAN single point with Bader charges (6 atoms, 864 k-points): 57 s on 4 vCPUs (Intel Xeon)."]}}